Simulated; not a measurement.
{"property": "hyperfine couplings of a paramagnetic defect, as ESR and ENDOR would see them", "host": "bixbyite In₂O₃", "formula": "In2O3", "defect": "Ga on a site of In next to N on a site of O", "symbol": "Ga_In–N_O", "charge": 0, "spin_S": "1/2", "lies_on": "site 2 of In's 2 kinds (6 O at a mean 2.19 Å in the crystal)", "method": "Every coupling is calculated by DFT, and not measured, in the plane-wave PAW program VASP 6.6.1 (a patched build), with the tensors as in Szász, Hornos, Marsman and Gali (Phys. Rev. B 88, 075202). Each is under its method's name: the screened hybrid HSE06; DD-PBE0, an unscreened hybrid with a share of 1/ε∞ = 0.232 of exact exchange (with ε∞ from r²SCAN in our DFT code); the meta-GGA r²SCAN; or the GGA PBEsol. With less exact exchange a trapped carrier tends to spread further. The cell has 160 sites, on r²SCAN's lattice from our DFT code, with the Γ point alone, a cutoff of 405 eV and the PAW files Ga_d_GW, In_d, N and O. The starting structure and the spin came from an earlier search over sites, shapes and spins, in r²SCAN and HSE06 in our DFT code. HSE06 relaxed it at that spin, aiming at forces under 0.05 eV/Å. Each method was then made self-consistent at that one structure and spin, from HSE06's orbitals. The contact term includes VASP's perturbative term for the core's polarisation at N and O, which VASP finds with a GGA's potential in every method. It leaves out the frozen core's polarisation at Ga and In. The calculation is scalar-relativistic, with no spin–orbit coupling, and so has no g shift and no orbital term. It has no vibrations either. Nuclear spins, moments and abundances are from EasySpin's table, after Stone (IAEA INDC(NDS)-0658 and 0650).", "lab_check": "For nuclei other than transition-metal guests' own, the method passed its check against 73 measured couplings of 45 centres: HSE06's median error in a coupling's size was 7%, with 65 within 30%. DD-PBE0's was 7%, r²SCAN's 10% and PBEsol's 19%. HSE06's median error in 16 measured quadrupole couplings' sizes was 8%, and 58 of 71 centres had the point group of their source's model. Signs weren't checked, and many of the measured values were read from abstracts or from others' tables. Another 8 measured centres have no finished calculation.", "known_error": "In tests in HSE06 on a few centres, the largest coupling of the atom with the most spin changed by up to 7% in a cell twice as large (5 centres, in SiC, AlN, Si₃N₄ and HfO₂), by up to 3% with a higher cutoff and finer grids (9 centres), and by under 1% when relaxed further (10). In the first two of those tests, weaker couplings changed by up to 11% and 6%. All of those were at the Γ point. For five more centres in smaller cells of InGaZnO₄, In₂O₃ and ZnO, three of them at a mean-value point, the higher cutoff and finer grids changed none by over 4%. In narrower gaps the spin reaches further, and the errors are larger: for Se⁺ in Si, in PBEsol, 512 sites on a mesh changed the nearest Si's coupling by about 20%, and a weaker one by over a factor of two. Each PAW file was tested on a few small radicals or free ions, against all-electron X2C in PySCF in the same functional, with the coupling's operator by our own code. Each isotope below has VASP's error in a for the worst test with s-like spin, and for the worst with pure p or d spin, whose a comes from polarisation alone, where there was such a test. Those errors are percentages of the all-electron HSE06 value, and a positive one lies on the side away from zero. With p or d spin, much of r²SCAN's and PBEsol's difference from HSE06 in a is this error in the core's treatment, so b and the atoms' spins compare the functionals more fairly. The field gradients weren't tested in that way. Quadrupole couplings of B, Zn, Ga, Ge and In may be somewhat off. Searching 61 defects again, with three times the random moves, found a lower state at 7 of their 183 stable charges (4%).", "definitions": "Couplings are for H = S·A·I, with the state's whole spin S, and include the sign of the isotope's magnetic moment. The isotropic part a is the contact term. The axial part b is half of the dipolar principal value of largest size, so an axial tensor has a + 2b along its axis and a − b across it. At g = 2, 28.0 MHz splits a line by 1 mT. Vzz is the electric field gradient's principal value of largest size, and η is |Vxx − Vyy|/|Vzz|. In the methods other than HSE06, b and Vzz are from the principal values whose axes lie nearest to HSE06's. An atom's spin is the net spin, in electrons, of all the space that is nearer to it than to any other atom, so a vacancy's is shared among its neighbours. The parts by angular momentum are those within its PAW sphere, which misses much of a diffuse orbital and can take in some of a neighbour's. Places are in Å from the defect's middle. They and the axes are in the Cartesian frame of the primitive cell below. A small v is a vacancy.", "structure_in_HSE06": {"in_words": "One N lies 0.31 Å from a 4-fold site of O, with 1 Ga at 2.00 Å, 3 In at 2.18 to 2.49 Å and 2 O at 2.69 to 2.74 Å. One Ga lies on a 6-fold site of In, with 5 O at 1.97 to 2.30 Å and 1 N at 2.00 Å. Those two atoms are 2.00 Å apart.", "atoms_as_element_x_y_z_spin": ["N -0.32 0.60 0.74 0.84", "Ga 0.32 -0.60 -0.74 -0.01", "O 1.71 -1.53 0.31 0.01", "O 1.69 0.33 -1.81 0.00", "O -0.44 -1.82 -2.16 0.00", "In 0.58 2.29 1.77 -0.01", "O -0.99 0.84 -1.86 0.07", "In -1.94 -0.58 1.76 0.00", "O -0.99 -2.05 0.48 0.00", "In -2.02 1.99 -0.44 0.01", "O 1.69 0.75 2.79 0.03", "O -0.66 3.50 0.36 0.02", "O -3.30 0.43 0.36 0.01"]}, "spin_on_all_atoms_by_element": {"HSE06": {"Ga": -0.01, "In": 0.0, "N": 0.84, "O": 0.17}, "DD-PBE0": {"Ga": -0.01, "In": 0.0, "N": 0.84, "O": 0.17}, "r²SCAN": {"Ga": -0.01, "In": 0.0, "N": 0.82, "O": 0.19}, "PBEsol": {"Ga": -0.01, "In": 0.01, "N": 0.74, "O": 0.26}}, "isotopes": {"⁶⁹Ga": {"I": "3/2", "γ/2π_MHz/T": 10.248, "Q_barn": 0.171, "natural_abundance_percent": 60.108, "tests_on_radicals": {"with s-like spin": {"all_electron_a_in_HSE06_MHz": 1783, "VASP's_error_percent": {"HSE06": -1, "r²SCAN": -3, "PBEsol": 0}}, "with pure p spin": {"all_electron_a_in_HSE06_MHz": -310, "VASP's_error_percent": {"HSE06": 22, "r²SCAN": 31, "PBEsol": 5}}, "VASP's_error_in_b_in_HSE06_percent": -2}}, "¹⁴N": {"I": "1", "γ/2π_MHz/T": 3.078, "Q_barn": 0.02044, "natural_abundance_percent": 99.632, "tests_on_radicals": {"with s-like spin": {"all_electron_a_in_HSE06_MHz": 127, "VASP's_error_percent": {"HSE06": 2, "r²SCAN": 13, "PBEsol": 5}}, "with pure p spin": {"all_electron_a_in_HSE06_MHz": 26.2, "VASP's_error_percent": {"HSE06": 6, "r²SCAN": 67, "PBEsol": 22}}, "VASP's_error_in_b_in_HSE06_percent": 3}}, "¹¹⁵In": {"I": "9/2", "γ/2π_MHz/T": 9.386, "Q_barn": 0.77, "natural_abundance_percent": 95.71, "tests_on_radicals": {"with s-like spin": {"all_electron_a_in_HSE06_MHz": 3007, "VASP's_error_percent": {"HSE06": -3, "r²SCAN": 0, "PBEsol": 1}}, "with pure p spin": {"all_electron_a_in_HSE06_MHz": -489, "VASP's_error_percent": {"HSE06": -3, "r²SCAN": 2, "PBEsol": -2}}, "VASP's_error_in_b_in_HSE06_percent": 0}}, "¹⁷O": {"I": "5/2", "γ/2π_MHz/T": -5.774, "Q_barn": -0.0256, "natural_abundance_percent": 0.038, "tests_on_radicals": {"with s-like spin": {"all_electron_a_in_HSE06_MHz": -275, "VASP's_error_percent": {"HSE06": 3, "r²SCAN": 15, "PBEsol": 6}}, "with pure p spin": {"all_electron_a_in_HSE06_MHz": -58.8, "VASP's_error_percent": {"HSE06": 5, "r²SCAN": 69, "PBEsol": 19}}, "VASP's_error_in_b_in_HSE06_percent": 2}}}, "about_the_shells": "No symmetry was imposed on the runs. The approximate point group has those of the crystal's operations that keep the nearby atoms within 0.07 Å (0.2 Å in a flexible network, if its bonds match), and the main spins and their couplings within 15%, in HSE06 or on a mesh if one was run. Spins and tensors are averaged over it, since the supercell and its k-point often have less symmetry than the defect. Where they split like nuclei by more than that, the group found is too low. A shell is the nuclei of one element that lie about as far from the defect's middle and whose principal values match within about 5% of the largest, by symmetry or by chance. Its values are their mean, and its place, neighbours and axis are those of one of them. Only the defect's own atoms, those with the most spin and the most strongly coupled are given, and none that lies nearly as close to the defect's image in the next cell. The values are for one frozen structure, whose spin can be gathered on fewer atoms than ESR finds. A real centre that hops or tunnels between like distortions shows their average, and one on another of the host's sites may differ.", "approximate_point_group": "C1", "shells": [{"nucleus": "⁶⁹Ga", "count": 1, "role": "the defect's own", "place_Å": "0.32 -0.60 -0.74", "from_the_nearest_atom_with_the_most_spin_Å": 2.0, "neighbours": "4 O at 1.97 to 2.25 Å and 1 N at 2.00 Å", "spin_on_each_atom": {"HSE06": -0.009, "DD-PBE0": -0.009, "r²SCAN": -0.01, "PBEsol": -0.007}, "spin_in_its_sphere_in_HSE06": {"s": -0.007, "p": -0.008, "d": 0.002}, "isotropic_a_MHz": {"HSE06": -120, "DD-PBE0": -119, "r²SCAN": -118, "PBEsol": -108}, "axial_b_MHz": {"HSE06": -1.26, "DD-PBE0": -1.22, "r²SCAN": -1.64, "PBEsol": -0.81}, "principal_values_in_HSE06_MHz": [-123, -119, -118], "axis_of_b_in_HSE06": "-0.43 0.68 0.59", "quadrupole_coupling_eQVzz/h_MHz": {"HSE06": -18.9, "DD-PBE0": -18.8, "r²SCAN": -18.6, "PBEsol": -18.0}, "η_in_HSE06": 0.23}, {"nucleus": "¹⁴N", "count": 1, "role": "the defect's own and the one with the most spin in HSE06", "place_Å": "-0.32 0.60 0.74", "neighbours": "1 Ga at 2.00 Å and 3 In at 2.18 to 2.49 Å", "spin_on_each_atom": {"HSE06": 0.839, "DD-PBE0": 0.836, "r²SCAN": 0.817, "PBEsol": 0.736}, "spin_in_its_sphere_in_HSE06": {"s": 0.019, "p": 0.533}, "isotropic_a_MHz": {"HSE06": 24.9, "DD-PBE0": 24.2, "r²SCAN": 51.4, "PBEsol": 20.7}, "core's_part_of_a_in_HSE06_MHz": -38.6, "axial_b_MHz": {"HSE06": 37.0, "DD-PBE0": 37.0, "r²SCAN": 36.8, "PBEsol": 32.3}, "principal_values_in_HSE06_MHz": [98.9, -12.4, -12.0], "axis_of_b_in_HSE06": "0.51 -0.51 0.69", "quadrupole_coupling_eQVzz/h_MHz": {"HSE06": 4.96, "DD-PBE0": 4.95, "r²SCAN": 4.75, "PBEsol": 4.2}, "η_in_HSE06": 0.23}, {"nucleus": "¹¹⁵In", "count": 1, "place_Å": "-2.02 1.99 -0.44", "from_the_nearest_atom_with_the_most_spin_Å": 2.49, "neighbours": "5 O at 2.10 to 2.22 Å and 1 N at 2.49 Å", "spin_on_each_atom": {"HSE06": 0.013, "DD-PBE0": 0.013, "r²SCAN": 0.011, "PBEsol": 0.014}, "spin_in_its_sphere_in_HSE06": {"s": -0.007, "p": 0.003, "d": 0.012}, "isotropic_a_MHz": {"HSE06": -198, "DD-PBE0": -197, "r²SCAN": -224, "PBEsol": -148}, "axial_b_MHz": {"HSE06": 13.4, "DD-PBE0": 13.4, "r²SCAN": 11.9, "PBEsol": 11.4}, "principal_values_in_HSE06_MHz": [-213, -211, -172], "axis_of_b_in_HSE06": "0.59 -0.47 0.65", "quadrupole_coupling_eQVzz/h_MHz": {"HSE06": -129, "DD-PBE0": -129, "r²SCAN": -121, "PBEsol": -117}, "η_in_HSE06": 0.59}, {"nucleus": "¹¹⁵In", "count": 1, "place_Å": "0.58 2.29 1.77", "from_the_nearest_atom_with_the_most_spin_Å": 2.18, "neighbours": "5 O at 2.15 to 2.23 Å and 1 N at 2.18 Å", "spin_on_each_atom": {"HSE06": -0.007, "DD-PBE0": -0.007, "r²SCAN": -0.008, "PBEsol": -0.006}, "spin_in_its_sphere_in_HSE06": {"s": -0.007, "p": -0.006, "d": 0.001}, "isotropic_a_MHz": {"HSE06": -186, "DD-PBE0": -182, "r²SCAN": -188, "PBEsol": -184}, "axial_b_MHz": {"HSE06": -2.22, "DD-PBE0": -2.14, "r²SCAN": -2.56, "PBEsol": -1.38}, "principal_values_in_HSE06_MHz": [-190, -184, -183], "axis_of_b_in_HSE06": "0.41 0.60 0.69", "quadrupole_coupling_eQVzz/h_MHz": {"HSE06": 137, "DD-PBE0": 137, "r²SCAN": 132, "PBEsol": 134}, "η_in_HSE06": 0.97}, {"nucleus": "¹¹⁵In", "count": 1, "place_Å": "-1.94 -0.58 1.76", "from_the_nearest_atom_with_the_most_spin_Å": 2.25, "neighbours": "5 O at 2.17 to 2.21 Å and 1 N at 2.25 Å", "spin_on_each_atom": {"HSE06": -0.002, "DD-PBE0": -0.002, "r²SCAN": -0.003, "PBEsol": -0.002}, "spin_in_its_sphere_in_HSE06": {"s": -0.006, "p": -0.003, "d": 0.002}, "isotropic_a_MHz": {"HSE06": -148, "DD-PBE0": -146, "r²SCAN": -155, "PBEsol": -158}, "axial_b_MHz": {"HSE06": 2.64, "DD-PBE0": 2.62, "r²SCAN": 2.25, "PBEsol": 2.35}, "principal_values_in_HSE06_MHz": [-153, -148, -143], "quadrupole_coupling_eQVzz/h_MHz": {"HSE06": 165, "DD-PBE0": 164, "r²SCAN": 154, "PBEsol": 157}, "η_in_HSE06": 0.36}, {"nucleus": "¹⁷O", "count": 1, "place_Å": "-0.99 0.84 -1.86", "from_the_nearest_atom_with_the_most_spin_Å": 2.69, "neighbours": "3 In at 2.10 to 2.20 Å and 1 Ga at 2.25 Å", "spin_on_each_atom": {"HSE06": 0.07, "DD-PBE0": 0.071, "r²SCAN": 0.076, "PBEsol": 0.094}, "spin_in_its_sphere_in_HSE06": {"s": 0.003, "p": 0.063}, "isotropic_a_MHz": {"HSE06": -24.4, "DD-PBE0": -24.0, "r²SCAN": -25.9, "PBEsol": -19.1}, "core's_part_of_a_in_HSE06_MHz": 10.3, "axial_b_MHz": {"HSE06": -12.6, "DD-PBE0": -12.7, "r²SCAN": -13.5, "PBEsol": -15.5}, "principal_values_in_HSE06_MHz": [-49.6, -12.2, -11.4], "axis_of_b_in_HSE06": "0.05 0.11 0.99", "quadrupole_coupling_eQVzz/h_MHz": {"HSE06": -2.52, "DD-PBE0": -2.51, "r²SCAN": -2.38, "PBEsol": -2.66}, "η_in_HSE06": 0.85}, {"nucleus": "¹⁷O", "count": 1, "place_Å": "1.69 0.75 2.79", "from_the_nearest_atom_with_the_most_spin_Å": 2.88, "neighbours": "4 In at 2.15 to 2.22 Å", "spin_on_each_atom": {"HSE06": 0.028, "DD-PBE0": 0.029, "r²SCAN": 0.033, "PBEsol": 0.043}, "spin_in_its_sphere_in_HSE06": {"s": 0.001, "p": 0.025}, "isotropic_a_MHz": {"HSE06": -8.09, "DD-PBE0": -7.94, "r²SCAN": -9.1, "PBEsol": -5.13}, "core's_part_of_a_in_HSE06_MHz": 4.09, "axial_b_MHz": {"HSE06": -5.19, "DD-PBE0": -5.26, "r²SCAN": -6.15, "PBEsol": -7.33}, "principal_values_in_HSE06_MHz": [-18.5, -3.08, -2.72], "axis_of_b_in_HSE06": "0.73 0.09 0.67", "quadrupole_coupling_eQVzz/h_MHz": {"HSE06": 1.16, "DD-PBE0": 1.15, "r²SCAN": 1.04, "PBEsol": 0.86}, "η_in_HSE06": 0.12}, {"nucleus": "¹¹⁵In", "count": 1, "place_Å": "0.55 1.60 -3.24", "from_the_nearest_atom_with_the_most_spin_Å": 4.19, "neighbours": "6 O at 2.13 to 2.23 Å", "spin_on_each_atom": {"HSE06": 0.0, "DD-PBE0": 0.0, "r²SCAN": 0.0, "PBEsol": 0.001}, "spin_in_its_sphere_in_HSE06": {"s": -0.001}, "isotropic_a_MHz": {"HSE06": -14.4, "DD-PBE0": -14.0, "r²SCAN": -15.3, "PBEsol": -14.5}, "axial_b_MHz": {"HSE06": 0.7, "DD-PBE0": 0.73, "r²SCAN": 0.75, "PBEsol": 1.02}, "principal_values_in_HSE06_MHz": [-15.3, -14.8, -13.0], "axis_of_b_in_HSE06": "0.75 0.34 -0.57", "quadrupole_coupling_eQVzz/h_MHz": {"HSE06": 103, "DD-PBE0": 103, "r²SCAN": 99.6, "PBEsol": 102}, "η_in_HSE06": 0.93}], "agreement_between_methods": {"about": "Each is against HSE06. The overlap is 1 − Σ|s − s′|/Σ(|s| + |s′|) over all atoms, and is 1 where their spins are the same. The counts and the mean are over the shells above that have a principal value of 5 MHz or more in HSE06, and the mean is of the changes' sizes, in the principal value whose axis lies nearest to that of HSE06's largest. DD-PBE0 has nearly HSE06's share of exact exchange in this host, so their agreement is little test.", "DD-PBE0": {"overlap_of_the_atoms'_spins": 1.0, "shells_with_the_same_sign_of_a": "8 of 8", "same_strongest_shell": true, "mean_change_in_the_largest_principal_value_percent": 1}, "r²SCAN": {"overlap_of_the_atoms'_spins": 0.97, "shells_with_the_same_sign_of_a": "8 of 8", "same_strongest_shell": true, "mean_change_in_the_largest_principal_value_percent": 9}, "PBEsol": {"overlap_of_the_atoms'_spins": 0.9, "shells_with_the_same_sign_of_a": "8 of 8", "same_strongest_shell": false, "mean_change_in_the_largest_principal_value_percent": 9}}, "host_crystal": {"space_group": "Ia-3", "primitive_cell_Å": ["5.0785 5.0785 5.0785", "5.0785 -5.0785 -5.0785", "-5.0785 5.0785 -5.0785"], "supercell_matrix": [[-1, 1, 0], [-1, -1, -2], [-1, -2, -1]], "nearest_image_Å": 14.4}, "run_times": ["a rough start in PBEsol or PBEsol+U, an HSE06 relaxation, and the couplings in HSE06 and then in the three other methods, in VASP (160 atoms): 8,698 s on 32 vCPUs (AMD EPYC)."]}